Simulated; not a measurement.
{"reaction": "[Fe(H₂O)₆]³⁺ + C₂F₃O₂⁻ ⇌ [Fe(C₂F₃O₂)(H₂O)₅]²⁺ + H₂O", "what": "Binding of C₂F₃O₂⁻, to give Fe(III) with 1 × trifluoroacetate, at a net charge of +2", "ligand": {"name": "trifluoroacetate", "as_a_neutral_molecule": "C₂HF₃O₂", "SMILES_without_its_movable_protons,_and_with_its_donors_numbered": "[O-:1]C(C(F)(F)F)=[O:2]"}, "about": "An equilibrium in water at 25 °C and infinite dilution, of the sort that decides what wet etches, cleans and polishes dissolve and keep in solution. A complex here has one central atom, and is given in its lowest form found, with whatever number of bound waters that has. Ions and ligands are crossed to fill series, so many of these species would really precipitate, polymerise or react further, or form too slowly to be seen, and none of that is considered.", "series": ["Binding of C₂F₃O₂⁻, to give M(III) with 1 × trifluoroacetate, at a net charge of +2", "Binding of L, with a charge of −1, to give Fe(III) with 1 × L, at a net charge of +2", "Binding of C₂F₃O₂⁻, to give Fe(III) with n × trifluoroacetate, at a net charge of +3 − n"], "method": {"solvent": "There are two models of the water, both inside a continuum. The fuller one gives each solute 12 explicit outer waters, beyond any that are bound to its centre. The other has no outer waters. The continuum has no hydrogen bonds, and hydrates small or highly charged ions too weakly, so without outer waters a reaction that neutralises charge is often too favourable by many powers of ten.", "structures": "The learned potential OrbMol-v2, with a cheap continuum and corrections from DFT, searched the number of bound waters, the donors, the protons' places, the shape and the conformation. The lowest forms were then relaxed in B3LYP-D4 by PySCF, in C-PCM water with SMD's radii, with def2-SVP on H to F, def2-TZVP on heavier atoms (less the main groups' f functions), and diffuse functions on N, chalcogens and halogens. They were ranked by their free energy in ωB97M-V, the main method, less 8 kJ/mol for each bound water, which is our estimate of its gain from outer waters. The lowest was given outer waters, as were any close second and any likely form with one or two more bound waters, which may last only among outer ones. The lowest of those was then taken, by that method and the potential's vibrations, or by DFT's own where those were in doubt. It's used in every method. The model with no outer waters uses the form from which that cluster was begun, which needn't be its own lowest. Except under its clusters, a species is described below as it is with no outer waters.", "outer_waters": "The learned potential searched about 250 arrangements of the outer waters on that form, and B3LYP-D4 relaxed the whole of the likeliest cluster in which the solute keeps its protons and ligands. Its vibrations are from one-sided differences of DFT's forces, less the potential's estimate of their anharmonic error. A solute X has the chemical potential of X(H₂O)₁₂, less that of (H₂O)₁₂ at a twelfth of the liquid's concentration. One minimum so stands for the liquid's many arrangements. Bound waters may come off as it relaxes, which leaves more than 12 outer ones, and those further ones are subtracted at water's own chemical potential. The solute's conformation isn't searched again among the waters, so it may keep an inner hydrogen bond that they would really open. A free ligand, or an ion with only water's ligands, usually has the mean of two or three independent searches. Any CCSD(T) value with outer waters is ωB97M-V's, plus what CCSD(T) changes in the reaction without them, in which each proton is for this counted as H₃O⁺ less H₂O. There is none if a species has another form among the waters.", "free_energies": "All methods share the terms for nuclear motion: a rigid rotor with B3LYP-D4's unscaled harmonic vibrations, from differences of its forces, with Grimme's free-rotor entropy for modes under about 100 cm⁻¹. Small imaginary wavenumbers, which waters' nearly free turns often give, count as real. The terms include the spin's multiplicity and the symmetry number, which for a complex and its clusters is that of its donors on the nearest ideal polyhedron, halved if it's chiral and its ligand isn't. A linear complex has the whole molecule's, if that is larger. Other forms, conformers and orbital degeneracy aren't counted. Solutes are at 1 mol/L, and water is the pure liquid.", "stand_ins": "So it searched again, with a closed-shell element standing in for the centre, for the forms of [Fe(C₂F₃O₂)(H₂O)₅]²⁺. DFT relaxed both results with the real element, and the second was taken if it was clearly lower or a new form.", "energies": "Final energies are single points by PySCF, in the def2-TZVPD basis with density fitting, in SMD's continuum of water at 25 °C, with SMD18's radii for Br and I and at least 2 Å for each metal. Elements past Kr have def2's scalar-relativistic core potentials, and there is no other relativity, no spin–orbit coupling and no counterpoise correction. The second continuum is C-PCM, with 1.2 times the van der Waals radii (1.32 Å for H, and at least 2.4 Å for metals) and no surface tensions. The values in a vacuum are on the same structures. There most ions with two or more negative charges don't bind their last electrons, which only the basis holds in. Open shells are unrestricted. Several fillings of the centre's open shell were tried where its levels lie close.", "water": "With outer waters, a water molecule's chemical potential is the step from (H₂O)₁₂ to (H₂O)₁₃, by the means of about 16 searches of each. Without them, it's that of one molecule in the continuum, at 55.34 mol/L.", "properties": "Charges, spins and Wiberg's bond orders are of ωB97M-V's orbitals in SMD, in intrinsic atomic orbitals that are built on the free atoms' Hartree–Fock orbitals. The frontier levels are that calculation's too, where the lowest empty one is often a diffuse state, and the dipole is about the centre of mass.", "tests": "Of 464 species that were searched again with twice the starts, 13 came out over 14 kJ/mol lower with outer waters, which is 2.5 powers of ten in a constant, and 13 as much higher. The largest fall was 25 kJ/mol. Of 925 searches of outer waters on ions that had several, 1 ended over 25 kJ/mol above their middle one, or the lower of two. Such a stray is left out, but wouldn't be noticed in a complex with a ligand, which nearly always has only one. In 189 reactions with no outer waters, ωB97M-V/def2-QZVPPD was 2.9 kJ/mol from the main method on average (4.2% of their free energies' mean size). In 189 reactions with no outer waters, ωB97M-V by Psi4 was 0.9 kJ/mol from the main method on average (1.3% of their free energies' mean size).", "runs": "The runs below include those on rival forms, whose warnings needn't apply to the forms that are used."}, "results": [{"model": "with 12 outer waters", "equation": "[Fe(H₂O)₆]³⁺ + C₂F₃O₂⁻ ⇌ [Fe(C₂F₃O₂)(H₂O)₅]²⁺ + H₂O", "known_error": "Against 553 binding constants that were measured, or follow from measured constants, ωB97M-V's values with 12 outer waters were 2.5 powers of ten off on average (50% of their mean size), with a mean error of +1.8. The other methods' average misses were: PBE0-D3(BJ) 3.3, r²SCAN-D4 2.9, CCSD(T) 2.5 (on 131). Between like-charged cases that differ only in the ion or the ligand, the 2741 changes were off by 67% of their measured mean size, and 92% of the 1754 of a power of ten or more had the right sign. Within one oxidation state, the 2708 changes were off by 67% of their measured mean size, and 92% of the 1736 of a power of ten or more had the right sign. The check of ωB97M-V, whose marks were 2 powers of ten, 50% and 85%, was missed. For the 270 with a ligand that we class, like this one, as binding by one donor, the mean error was +0.3, with a standard deviation of 1.9. For the 51 with this case's charges, the mean error was +0.3, with a standard deviation of 2.1. For the 19 with this ion, the mean error was +2.4, with a standard deviation of 4.2. Too few have this ligand to give an error for those.", "scatter": "Independent searches of one solute's outer waters scatter by about 6 kJ/mol, which here is a standard deviation of about 1.3 in the value.", "log₁₀ K of binding": {"ωB97M-V": -0.1, "PBE0-D3(BJ)": 1.5, "r²SCAN-D4": 0.9}, "agreement": "The 3 methods differ in sign, and span 1.6. They share the structures and the model of the water, whose errors aren't in that spread."}, {"model": "with no outer waters", "equation": "[Fe(H₂O)₆]³⁺ + C₂F₃O₂⁻ ⇌ [Fe(C₂F₃O₂)(H₂O)₅]²⁺ + H₂O", "known_error": "Against 553 binding constants that were measured, or follow from measured constants, ωB97M-V's values with no outer waters were 9.3 powers of ten off on average (185% of their mean size), with a mean error of +9.3. The other methods' average misses were: PBE0-D3(BJ) 10.0, r²SCAN-D4 10.1, LC-ωPBE-D3(BJ) 10.4, CCSD(T) 9.1 (on 188). Between like-charged cases that differ only in the ion or the ligand, the 2741 changes were off by 121% of their measured mean size, and 93% of the 1754 of a power of ten or more had the right sign. Within one oxidation state, the 2708 changes were off by 120% of their measured mean size, and 93% of the 1736 of a power of ten or more had the right sign. The check of ωB97M-V, whose marks were 2 powers of ten, 50% and 85%, was missed. For the 270 with a ligand that we class, like this one, as binding by one donor, the mean error was +6.9, with a standard deviation of 5.1. For the 51 with this case's charges, the mean error was +10.5, with a standard deviation of 5.4. For the 19 with this ion, the mean error was +18.2, with a standard deviation of 9.7. Too few have this ligand to give an error for those.", "log₁₀ K of binding": {"ωB97M-V": 7.2, "PBE0-D3(BJ)": 7.8, "r²SCAN-D4": 8.5, "LC-ωPBE-D3(BJ)": 7.2}, "agreement": "The 4 methods agree in sign, and span 1.3, or 18% of ωB97M-V's value. They share the structures and the model of the water, whose errors aren't in that spread.", "in_another_continuum": {"ωB97M-V in C-PCM": 13.1}}], "free_energy's_parts_kJ_per_mol": {"ωB97M-V energy in a vacuum": -1218.8, "ωB97M-V SMD solvation": 1155.4, "B3LYP-D4 nuclear motion, with spin and symmetry": 22.1, "total with no outer waters": -41.3, "ωB97M-V change to the model with outer waters": 41.7, "total with 12 outer waters": 0.4}, "species": [{"species": "[Fe(H₂O)₆]³⁺", "spin": "sextet", "spins_tried": ["sextet"], "ωB97M-V_⟨S²⟩": 8.754, "coordination_number": 6, "shape": "octahedral", "bonds_to_the_centre": [{"donor": "H₂O", "B3LYP-D4_lengths_Å": [2.031, 2.032, 2.033, 2.034, 2.035, 2.036], "ωB97M-V_bond_orders": [0.27, 0.26, 0.27, 0.27, 0.27, 0.27]}], "ωB97M-V_charges_e": {"Fe": 2.03, "H₂O, on average": 0.16}, "ωB97M-V_spin_on_the_centre": 4.42, "most_positive_proton": {"on": "O", "ωB97M-V_charge_e": 0.46, "B3LYP-D4_bond_length_Å": 0.974}, "ωB97M-V_levels_eV": {"highest filled": -12.939, "lowest empty": -2.692}, "ωB97M-V_dipole_D": 3.85, "ωB97M-V_SMD_solvation_energy_kJ_per_mol": -1959.8, "B3LYP-D4_zero_point_energy_kJ_per_mol": 389.2, "symmetry_number": 24, "searched": {"relaxations by the learned potential": 264, "constitutions ranked by DFT": 7, "forms that DFT began to relax": 4}, "its_clusters_with_outer_waters": [{"hydrogen_bonds_given_to_the_outer_waters": 12, "hydrogen_bonds_taken_from_them": 2, "ωB97M-V_charge_on_them_e": 1.03, "B3LYP-D4_bonds_to_the_centre_Å": {"H₂O": [2.023, 2.024, 2.038, 2.044, 2.055, 2.057]}, "ωB97M-V_chemical_potential_less_that_with_no_outer_waters_kJ_per_mol": -102.1}, {"hydrogen_bonds_given_to_the_outer_waters": 12, "hydrogen_bonds_taken_from_them": 1, "ωB97M-V_charge_on_them_e": 1.04, "B3LYP-D4_bonds_to_the_centre_Å": {"H₂O": [2.01, 2.022, 2.025, 2.03, 2.066, 2.083]}, "ωB97M-V_chemical_potential_less_that_with_no_outer_waters_kJ_per_mol": -101.3}, {"hydrogen_bonds_given_to_the_outer_waters": 12, "hydrogen_bonds_taken_from_them": 1, "ωB97M-V_charge_on_them_e": 1.06, "B3LYP-D4_bonds_to_the_centre_Å": {"H₂O": [2.021, 2.022, 2.025, 2.046, 2.066, 2.074]}, "ωB97M-V_chemical_potential_less_that_with_no_outer_waters_kJ_per_mol": -102.6}]}, {"species": "C₂F₃O₂⁻", "spin": "singlet", "ωB97M-V_most_negative_donor's_charge_e": -0.73, "ωB97M-V_levels_eV": {"highest filled": -10.246, "lowest empty": 1.077}, "ωB97M-V_dipole_D": 6.32, "ωB97M-V_SMD_solvation_energy_kJ_per_mol": -242.4, "B3LYP-D4_zero_point_energy_kJ_per_mol": 67.6, "symmetry_number": 1, "searched": {"relaxations by the learned potential": 132, "constitutions ranked by DFT": 1, "forms that DFT began to relax": 2}, "its_clusters_with_outer_waters": [{"hydrogen_bonds_given_to_the_outer_waters": 0, "hydrogen_bonds_taken_from_them": 4, "ωB97M-V_charge_on_them_e": -0.23, "ωB97M-V_chemical_potential_less_that_with_no_outer_waters_kJ_per_mol": 12.7}, {"hydrogen_bonds_given_to_the_outer_waters": 0, "hydrogen_bonds_taken_from_them": 4, "ωB97M-V_charge_on_them_e": -0.25, "ωB97M-V_chemical_potential_less_that_with_no_outer_waters_kJ_per_mol": 9.7}, {"hydrogen_bonds_given_to_the_outer_waters": 0, "hydrogen_bonds_taken_from_them": 4, "ωB97M-V_charge_on_them_e": -0.25, "ωB97M-V_chemical_potential_less_that_with_no_outer_waters_kJ_per_mol": 10.7}]}, {"species": "[Fe(C₂F₃O₂)(H₂O)₅]²⁺", "spin": "sextet", "spins_tried": ["sextet"], "ωB97M-V_⟨S²⟩": 8.754, "coordination_number": 6, "shape": "octahedral", "opposite_each_other": ["H₂O and H₂O", "H₂O and H₂O", "H₂O and carboxyl O of C₂F₃O₂"], "bonds_to_the_centre": [{"donor": "carboxyl O of C₂F₃O₂", "B3LYP-D4_lengths_Å": [1.953], "ωB97M-V_bond_orders": [0.36]}, {"donor": "H₂O", "B3LYP-D4_lengths_Å": [2.037, 2.044, 2.06, 2.063, 2.067], "ωB97M-V_bond_orders": [0.27, 0.25, 0.24, 0.25, 0.23]}], "ωB97M-V_charges_e": {"Fe": 1.99, "C₂F₃O₂": -0.68, "H₂O, on average": 0.14}, "ωB97M-V_spin_on_the_centre": 4.39, "most_positive_proton": {"on": "O", "ωB97M-V_charge_e": 0.457, "B3LYP-D4_bond_length_Å": 0.974}, "ωB97M-V_levels_eV": {"highest filled": -11.495, "lowest empty": -2.378}, "ωB97M-V_dipole_D": 29.1, "ωB97M-V_SMD_solvation_energy_kJ_per_mol": -1016.0, "B3LYP-D4_zero_point_energy_kJ_per_mol": 399.4, "symmetry_number": 4, "searched": {"relaxations by the learned potential": 528, "constitutions ranked by DFT": 33, "forms that DFT began to relax": 15}, "B3LYP-D4_harmonic_wavenumbers_cm⁻¹": "30 42 48 53 75 97 109 119 141 150 157 160 171 174 192 197 206 213 268 296 302 327 332 361 373 405 415 426 440 443 452 503 517 608 615 649 657 658 662 714 788 813 883 1114 1164 1197 1438 1553 1567 1569 1570 1571 1713 3299 3711 3713 3714 3719 3760 3790 3791 3792 3796", "B3LYP-D4_atoms_Å": "Fe 0.000 0.000 0.000; O 0.724 -1.167 1.388; C 1.890 -1.637 1.630; C 1.901 -2.588 2.863; F 1.548 -1.915 3.973; F 3.108 -3.120 3.066; F 1.023 -3.590 2.695; O 2.931 -1.418 1.024; O -0.776 1.251 -1.451; O 1.885 0.335 -0.695; O 0.125 1.664 1.208; O -0.233 -1.541 -1.352; O -1.889 -0.345 0.701; H -2.053 -1.152 1.221; H -1.130 -1.724 -1.683; H 2.532 -0.275 -0.250; H -0.716 0.972 -2.382; H -0.701 2.130 1.426; H 0.360 -1.547 -2.124; H 2.048 0.319 -1.654; H 0.777 2.344 0.962; H -0.543 2.196 -1.420; H -2.647 -0.229 0.099", "its_clusters_with_outer_waters": [{"hydrogen_bonds_given_to_the_outer_waters": 8, "hydrogen_bonds_taken_from_them": 3, "ωB97M-V_charge_on_them_e": 0.7, "B3LYP-D4_bonds_to_the_centre_Å": {"carboxyl O of C₂F₃O₂": [2.005], "H₂O": [2.001, 2.025, 2.041, 2.085, 2.092]}, "ωB97M-V_chemical_potential_less_that_with_no_outer_waters_kJ_per_mol": -58.3}], "the_first_cluster's_B3LYP-D4_atoms_Å": "Fe 0.000 0.000 0.000; O 1.018 -0.482 1.659; C 2.064 0.021 2.178; C 2.301 -0.490 3.632; F 3.447 -0.032 4.145; F 2.337 -1.834 3.668; F 1.298 -0.090 4.437; O 2.857 0.821 1.688; O -0.923 0.491 -1.812; O 1.802 0.673 -0.805; O -0.420 1.845 0.650; O 0.314 -1.856 -0.788; O -1.658 -0.711 0.918; H -1.503 -1.598 1.399; H -0.483 -2.260 -1.236; H 2.389 0.965 -0.067; H -1.010 -0.262 -2.420; H -1.365 2.190 0.646; H 1.102 -1.926 -1.396; H 1.693 1.414 -1.464; H 0.137 2.622 0.320; H -1.834 0.924 -1.768; H -2.474 -0.826 0.347; O -1.278 -2.941 2.171; H -0.359 -2.970 2.479; H -1.354 -3.663 1.492; O -3.943 2.649 2.930; H -3.360 1.883 3.162; H -4.841 2.286 2.896; O 2.573 -1.702 -2.177; H 2.599 -0.774 -1.869; H 2.506 -1.647 -3.143; O -2.778 3.010 0.522; H -2.476 3.938 0.395; H -3.277 2.964 1.380; O -1.557 -4.766 0.185; H -1.775 -4.175 -0.572; H -2.325 -5.348 0.287; O -3.321 1.517 -1.604; H -3.240 2.153 -0.841; H -3.699 2.008 -2.349; O -1.566 5.458 0.004; H -1.898 5.954 -0.762; H -1.525 6.108 0.723; O -3.703 -1.019 -0.738; H -4.581 -1.247 -0.398; H -3.768 -0.109 -1.117; O -1.947 -2.853 -1.775; H -2.059 -3.038 -2.720; H -2.659 -2.217 -1.525; O 0.804 3.961 -0.271; H 0.902 3.673 -1.202; H 0.034 4.572 -0.259; O 1.019 2.462 -2.608; H 0.214 1.914 -2.690; H 1.402 2.524 -3.497; O -2.136 0.656 3.371; H -1.975 0.225 2.505; H -2.398 -0.066 3.961"}], "run_times": ["a search by a learned potential (OrbMol-v2, with a cheap continuum), with single points by B3LYP-D4 in C-PCM water in PySCF, 3 runs (3 to 22 atoms): 18 to 140 s each on 8 vCPUs (AMD EPYC, Intel Xeon).", "relaxation of the likeliest forms by B3LYP-D4 in C-PCM water, in PySCF (22 atoms): 554 s on 8 vCPUs (AMD EPYC).", "a search by a learned potential (OrbMol-v2, with a cheap continuum), with single points and forces by B3LYP-D4 in C-PCM water in PySCF, 3 runs (22 to 26 atoms): 166 to 920 s each on 8 vCPUs (AMD EPYC).", "relaxation of the likeliest forms by B3LYP-D4 in C-PCM water, in PySCF, 2 runs (3 to 7 atoms): 17 to 52 s each on 4 vCPUs (AMD EPYC).", "vibrations by B3LYP-D4 in C-PCM water, in PySCF, 2 runs (3 to 7 atoms): 5 to 68 s each on 4 vCPUs (AMD EPYC).", "def2-TZVPD single points in PySCF, in four functionals in SMD water, and in ωB97M-V also in C-PCM and a vacuum, 9 runs (3 to 23 atoms): 11 to 1,550 s each on 4 vCPUs (AMD EPYC).", "vibrations by B3LYP-D4 in C-PCM water, in PySCF, 2 runs (19 to 23 atoms): 302 to 1,154 s each on 16 vCPUs (AMD EPYC, Intel Xeon).", "a search of outer waters by a learned potential (OrbMol-v2, with a cheap continuum), 7 runs (43 to 59 atoms): 445 to 1,110 s each on 32 vCPUs (AMD EPYC, Intel Xeon).", "relaxation with outer waters by B3LYP-D4 in C-PCM water, in PySCF, 6 runs (43 to 55 atoms): 637 to 1,444 s each on 16 vCPUs (AMD EPYC, Intel Xeon).", "vibrations with outer waters by B3LYP-D4 in C-PCM water, in PySCF, 17 runs (43 to 59 atoms): 1,375 to 2,816 s each on 32 vCPUs (AMD EPYC, Intel Xeon).", "def2-TZVPD single points in PySCF, in three functionals in SMD water, 6 runs (43 to 55 atoms): 698 to 1,897 s each on 16 vCPUs (AMD EPYC).", "relaxation of the likeliest forms by B3LYP-D4 in C-PCM water, in PySCF, 2 runs (23 to 26 atoms): 867 to 1,875 s each on 16 vCPUs (AMD EPYC, Intel Xeon).", "a search by a learned potential (OrbMol-v2, with a cheap continuum and a closed-shell stand-in for the centre), with single points and forces by B3LYP-D4 in C-PCM water in PySCF (23 atoms): 635 s on 8 vCPUs (Intel Xeon).", "def2-TZVPD single points in PySCF, in four functionals in SMD water, and in ωB97M-V also in C-PCM and a vacuum (26 atoms): 1,013 s on 8 vCPUs (AMD EPYC).", "relaxation with outer waters by B3LYP-D4 in C-PCM water, in PySCF (59 atoms): 1,954 s on 32 vCPUs (AMD EPYC).", "def2-TZVPD single points in PySCF, in three functionals in SMD water (59 atoms): 1,675 s on 32 vCPUs (AMD EPYC)."]}